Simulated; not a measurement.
{"formula": "Rb2LiSbCl6", "space_group": "Fm-3m", "property": "Bader charges", "method": {"name": "r²SCAN+rVV10, with Bader's analysis of the density", "program": "our DFT code", "known_error": "In our tests on over 100 crystals, our DFT code's and VASP's mean charges of an element differed by 0.01 e in the median, and by about 0.3 e at most, in perchlorates, where our DFT code's match a calculation with all the electrons."}, "notes": ["A Bader charge is not an oxidation state: in a salt it's usually smaller, and in an alloy it also counts how the atoms share the space.", "Our own script averages the atoms' charges, and gives any maximum of the density on a bond between two like atoms of a non-metal or metalloid to those atoms.", "The values leave out spin–orbit coupling.", "The remaining notes are on the crystal's structure and ground state.", "The gap of a halide in r²SCAN+rVV10 is typically 25 to 35% too narrow, by our tests.", "With spin–orbit coupling a gap in r²SCAN+rVV10 is usually too narrow, so it needn't be nearer the real one than the gap without."], "values": {"mean_charges_e": {"Rb": 0.89, "Li": 0.91, "Sb": 1.72, "Cl": -0.74}, "mean_basin_volumes_Å3": {"Rb": 29.1, "Li": 3.5, "Sb": 17.6, "Cl": 32.1}}, "structure": {"cell": {"a": 10.284}, "sites": [["Rb", "8c", 0.25, 0.25, 0.25], ["Li", "4a", 0, 0, 0], ["Sb", "4b", 0.5, 0.5, 0.5], ["Cl", "24e", 0.2444, 0, 0]], "relaxed_in": "r²SCAN+rVV10", "starting_structure": "a calculated one from the Materials Project"}, "ground_state": {"method": "r²SCAN+rVV10", "program": "our DFT code", "energy_above_hull_meV_per_atom": 17, "magnetic_order": "none"}, "run_times": {"this_property": ["Our DFT code, r²SCAN+rVV10 single point with Bader charges (10 atoms, 5×5×5 k-mesh): 17 s on 4 vCPUs (Intel Xeon)."]}}